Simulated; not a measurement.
{"formula": "V3Si", "space_group": "Pm-3n", "property": "a calculation that gave no result", "of": "the formation energy and the cohesive energy", "method": {"name": "the RPA on formation and cohesion, starting from the crystal as relaxed in r²SCAN", "program": "VASP 6.6.1", "in_general": "Exact exchange plus correlation in the random-phase approximation (RPA), on r²SCAN's orbitals, for the relaxed crystal, its elements and most free atoms, without vibrations. It takes metals and magnets. In our tests it missed 41 measured formation enthalpies by 0.05 eV per atom on average, and r²SCAN by 0.07. Twelve light insulators' cohesive energies were 0.1 to 0.4 eV per atom below the measurements in Goldzak et al. (2022). VASP gives the exchange and correlation energies. In a second check, our DFT code repeats them for the crystal and most elements, but no free atom. Our own scripts combine and extrapolate runs with several cutoffs, k-meshes, boxes and frozen cores."}, "notes": ["Its times may leave out other runs that it had begun."], "structure": {"cell": {"a": 4.677}, "sites": [["V", "6c", 0.25, 0, 0.5], ["Si", "2a", 0, 0, 0]], "relaxed_in": "r²SCAN", "starting_structure": "a measured one from the Crystallography Open Database"}, "notes_on_the_results": {"notes": ["Started afresh, as the RPA's runs are, r²SCAN didn't reach the state that it was relaxed in. It changed one V atom's moment from 0.2 to 0.0 μB and the cell's net moment from 1.5 to 0.0 μB."]}, "run_times": {"this_calculation": ["Choice of k-meshes: 1 s on 4 vCPUs (Intel Xeon).", "VASP, r²SCAN ground state, 2 runs (8 atoms, spin-polarised): 40 s (2×2×2 k-mesh) and 6.5 min (12×12×12 k-mesh) on 16 vCPUs.", "Together these used 1.9 vCPU-hours."]}}